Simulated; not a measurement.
{"formula": "Sc6FeSn2", "space_group": "P-62m", "property": "Mössbauer parameters", "of": {"nucleus": "119Sn"}, "method": {"name": "r²SCAN", "program": "dft", "known_error": "These runs use the DFT code's usual PAW data, as the ground state did."}, "notes": ["The parameters are for atoms at rest. Velocities are for the γ ray of 23.87 keV. The splitting has the sign of eQVzz, for the excited level's tabulated quadrupole moment Q of −132 mb (Stone, IAEA, INDC(NDS)-0833, 2021).", "The hyperfine field rests on the calculated magnetic order, leaves out its orbital and dipolar parts, and isn't given as a value. At Sb in Pd₂MnSb it was 15% too large (Phys. Rev. C 13, OSTI 7362589).", "The isomer shift is against CaSnO₃ or SnO₂, from the density at the nucleus by a straight line that is fitted to the measured shifts of 27 sites. How well it ranks similar crystals hasn't been tested.", "Spin–orbit coupling is left out, which can move the gradients at and beside Sn. In our tests it moved some heavy elements' by next to nothing, and Bi's in Bi₂Se₃ by over half.", "The gradients are those of the magnetic state, whose order, uneven filling of the orbitals or slight distortion can give a site a gradient or an asymmetry that the structure's symmetry forbids.", "The remaining notes are on the crystal's structure and ground state.", "r²SCAN puts the magnetic metals Cr, Fe and Co too low in energy beside many of their compounds, so one that has been made can seem unstable, most of all where that element is among its competing phases.", "r²SCAN can give a metal moments that are too large, or that the real one lacks, and can choose the wrong order."], "values": {"sites": {"Sn": {"isomer_shift_mm_per_s": 1.76, "quadrupole_splitting_mm_per_s": -0.47, "Vzz_1e21_V_per_m2": 5.61, "asymmetry": 0, "Vzz_axis": "along c", "contact_hyperfine_field_T": null}}}, "structure": {"cell": {"a": 7.663, "c": 3.986}, "sites": [["Sc", "3f", 0.4015, 0, 0], ["Sc", "3g", 0.7638, 0, 0.5], ["Fe", "1a", 0, 0, 0], ["Sn", "2d", "1/3", "2/3", 0.5]], "relaxed_in": "r²SCAN", "starting_structure": "a calculated one from the Alexandria database"}, "ground_state": {"method": "r²SCAN", "program": "dft", "energy_above_hull_meV_per_atom": 34, "magnetic_order": "ferrimagnetic"}, "notes_on_the_results": {"notes": ["At Sn the calculation gives a contact hyperfine field of −3.3 T, counted as positive along the crystal's net spin moment.", "By Löwdin's projections in the DFT code, Sn's valence shell holds 1.45 s and 3.62 p electrons, of which the p orbital along the axis of Vzz holds 1.15 electrons, and the two across it 1.23 each on average. These counts move charge from anions to cations, so they compare only between sites with like neighbours, and to about 0.03 electron. In our tests an imbalance of under 0.2 electron followed the gradient poorly. In a few test crystals an s electron was worth about +3.6 mm/s of shift, and a p electron −0.4."]}, "run_times": {"this_property": ["r²SCAN single point with electric field gradients (9 atoms, 2,541 k-points, spin-polarised): 3.2 min on 16 vCPUs (Intel Xeon).", "r²SCAN single point with electric field gradients on a coarser k-mesh as a check (9 atoms, 1,296 k-points, spin-polarised): 4.7 min on 4 vCPUs (Intel Xeon).", "r²SCAN single point (9 atoms, 637 k-points, spin-polarised): 61 s on 16 vCPUs (AMD EPYC).", "Together these used 87 vCPU-minutes."]}}